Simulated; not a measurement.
{"formula": "SnF2", "space_group": "C2/m", "property": "one free layer's structure and bands, and the energy to peel it off the crystal", "method": {"name": "r²SCAN+rVV10, with HSE06 for the gap that is marked so", "program": "dft", "known_error": "In our tests its exfoliation energies lay within the wide scatter of measurements for three crystals and 35% under the one measurement for a fourth, the gaps of 11 monolayers were on average a fifth narrower than tunnelling spectra give on a substrate (which itself narrows them), and the ionisation energies of three dichalcogenides were within 0.15 eV of the usual values on a substrate, so that with the narrow gaps their affinities came out 0.4 to 0.6 eV too large, while wide-gap BN's ionisation energy was 1.5 eV too small. Those tests were all without HSE06."}, "notes": ["Energies are for each Å² that the layer has in the crystal.", "Here k is in the reciprocal vectors of the layer's cell.", "The layer's other figures leave out spin–orbit coupling.", "The shortest contact between the crystal's layers is F–F.", "The layer was relaxed with about 14 Å of vacuum between its images, keeping its symmetry, and wasn't tested for distortions or unstable vibrations. Its cell is converged to about 0.3% by its stress, with any steps made between relaxations in fixed cells.", "The space group and the ground state are the bulk crystal's, as are the sizes of the errors in the later notes, though their warnings about the method hold for the layer too.", "The remaining notes are on the crystal's structure and ground state.", "The gap of a halide in r²SCAN+rVV10 is typically 25 to 35% too narrow, by our tests."], "caution": "Some of these results are doubtful; see the notes after them.", "values": {"exfoliation_energy_meV_per_Å2": 14.5, "exfoliation_energy_meV_per_atom": 57, "layer_band_gap_eV": 4.75, "layer_gap_is_direct": null, "layer_least_direct_gap_eV": 4.83, "layer_least_direct_gap_at": "k = (0.5, 0)", "layer_band_gap_hse06_eV": 5.39, "layer_band_gap_with_spin_orbit_eV": 4.73, "layer_ionisation_energy_eV": 6.43, "layer_electron_affinity_eV": 1.68, "layer_magnetic_order": "none", "layer_thickness_between_outermost_nuclei_Å": 2.08, "layer_strain_when_freed_percent": {"least": -6.7, "greatest": -0.2}, "layer_spacing_in_the_crystal_Å": 4.41, "shortest_contact_between_layers_Å": 3.23}, "structure": {"free_layer": {"layer_group_in_its_standard_setting": "c2/m11", "cell": {"a": 4.349, "b": 5.479, "gamma": 113.38}, "columns": ["element", "x", "y", "height_Å"], "atoms": [["Sn", 0.856, 0.7119, -1.041], ["Sn", 0.144, 0.288, 1.041], ["F", 0.0784, 0.1567, -0.953], ["F", 0.3331, 0.6662, -0.31], ["F", 0.6669, 0.3338, 0.31], ["F", 0.9216, 0.8433, 0.953]], "relaxed_in": "r²SCAN+rVV10"}, "bulk_crystal": {"cell": {"a": 8.864, "b": 4.357, "c": 6.624, "beta": 125.96}, "sites": [["Sn", "4i", 0.2456, 0, 0.2676], ["F", "4i", 0.0256, 0, 0.8314], ["F", "4i", 0.2931, 0, 0.6497]], "relaxed_in": "r²SCAN+rVV10", "starting_structure": "a calculated one from the Alexandria database"}}, "ground_state": {"method": "r²SCAN+rVV10", "program": "dft", "energy_above_hull_meV_per_atom": 46, "magnetic_order": "none"}, "notes_on_the_results": {"notes": ["The layer's gap comes out indirect, with its valence top at a point near k = (0.27, −0.13) and its conduction bottom at k = (0.5, 0), but by under 0.1 eV, too little for the method to settle.", "In HSE06, by the DFT code, at the same positions and without spin–orbit coupling, the layer's gap is 5.39 eV, direct or nearly so. The crystal's gap in HSE06 is 4.16 eV.", "In the DFT code's r²SCAN+rVV10, the layer's gap is 4.73 eV with spin–orbit coupling and 4.75 eV without.", "The remaining notes are on the crystal's structure and ground state.", "The crystal lies 46 meV per atom above another structure of this formula, one from our own calculations in space group Pbcn.", "Another structure of this formula, a measured one (COD 1523455) in space group C2/c, lies 40 meV per atom below the crystal."]}, "run_times": {"this_property": ["r²SCAN+rVV10 single point, 9 runs (6 atoms): from 4 s to 14 s (both of those: 6×6×6 k-mesh) on 4 vCPUs, summing to 74 s.", "r²SCAN+rVV10 relaxation in a fixed cell, 7 runs (6 atoms, 36 k-points, cell with vacuum): from 7 s (5 steps) to 21 s (6 steps) on 4 vCPUs, summing to 1.9 min.", "r²SCAN+rVV10 single point with band energies, 4 runs (6 atoms, 36 k-points, cell with vacuum): from 15 s (bands at 39 k-points) to 22 s (bands at 40 k-points) on 4 vCPUs (Intel Xeon), summing to 74 s.", "HSE06 single point with band energies, 2 runs (6 atoms): 6 s (60 k-points, bands at 4 k-points) and 7 s (15 k-points, bands at 3 k-points, cell with vacuum) on 16 vCPUs (AMD EPYC).", "r²SCAN+rVV10+SOC single point with band energies (6 atoms, 24 k-points, bands at 13 k-points, cell with vacuum): 4 s on 16 vCPUs (AMD EPYC).", "Together these used 22 vCPU-minutes."]}}